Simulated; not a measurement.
{"formula": "HfSnSe4", "space_group": "C2/m", "property": "Mössbauer parameters", "of": {"nucleus": "119Sn"}, "method": {"name": "r²SCAN+rVV10", "program": "dft", "known_error": "In our tests its isomer shifts missed 27 measured ones by 0.12 mm/s on average, and its splittings were typically a quarter off, and too large for tin(II)."}, "notes": ["The parameters are for atoms at rest. Velocities are for the γ ray of 23.87 keV. The splitting has the sign of eQVzz, for the excited level's tabulated quadrupole moment Q of −132 mb (Stone, IAEA, INDC(NDS)-0833, 2021).", "The isomer shift is against CaSnO₃ or SnO₂, from the density at the nucleus by a straight line that is fitted to the measured shifts of 27 sites. How well it ranks similar crystals hasn't been tested.", "Spin–orbit coupling is left out, which can move the gradients at and beside Hf and Sn. In our tests it moved some heavy elements' by next to nothing, and Bi's in Bi₂Se₃ by over half."], "caution": "The crystal's structure or ground state is in some doubt; see the notes after the results.", "values": {"sites": {"Sn": {"isomer_shift_mm_per_s": 1.42, "quadrupole_splitting_mm_per_s": -0.5, "Vzz_1e21_V_per_m2": 6.03, "asymmetry": 0.19, "Vzz_axis": "at 77° to its shortest bond (to Se)"}}}, "structure": {"cell": {"a": 12.733, "b": 3.778, "c": 6.645, "beta": 98.77}, "sites": [["Hf", "2a", 0, 0, 0], ["Sn", "2d", 0, 0.5, 0.5], ["Se", "4i", 0.1245, 0, 0.3702], ["Se", "4i", 0.3756, 0, 0.1219]], "relaxed_in": "r²SCAN+rVV10", "starting_structure": "a calculated one from the Alexandria database"}, "ground_state": {"method": "r²SCAN+rVV10", "program": "dft", "energy_above_hull_meV_per_atom": 60, "magnetic_order": "none"}, "notes_on_the_results": {"notes": ["By Löwdin's projections, Sn's valence shell holds 1.26 s and 2.05 p electrons, of which the p orbital along the axis of Vzz holds 0.67 electrons, and the two across it 0.69 each on average. These counts move charge from anions to cations, so they compare only between sites with like neighbours, and to about 0.03 electron. In our tests an imbalance of under 0.2 electron followed the gradient poorly. In a few test crystals an s electron was worth about +3.6 mm/s of shift, and a p electron −0.4.", "The remaining notes are on the crystal's structure and ground state.", "The ground state's bands, in r²SCAN+rVV10, touch or overlap only slightly, and that functional can close a real gap."]}, "run_times": {"this_property": ["r²SCAN+rVV10 single point with electric field gradients, 2 runs (6 atoms): 25 s (1,250 k-points) and 44 s (2,700 k-points) on 16 vCPUs.", "r²SCAN+rVV10 single point (6 atoms, 588 k-points): 12 s on 16 vCPUs (AMD EPYC).", "Together these used 22 vCPU-minutes."]}}